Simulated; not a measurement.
{"formula": "NiF2", "space_group": "P4_2/mnm", "property": "a calculation that gave no result", "of": {"calculation": "a search for hops corrected by DFT", "settings": {"ion": "Ni", "by": "interstitial", "directions": 1}}, "method": {"name": "a search for hops corrected by DFT, for the crystal as relaxed in r²SCAN+U (U = 2.4 eV on Ni)", "program": "UPET 0.3.1, and the DFT code"}, "notes": ["The remaining notes are on the crystal's structure and ground state.", "In our tests on five chlorides and bromides, the gap in r²SCAN with a U was up to 1.5 eV too narrow. We have tested no fluoride, whose gap may be several eV too narrow.", "r²SCAN+U can choose the wrong magnetic order, or give one to a crystal that really has none."], "structure": {"cell": {"a": 4.663, "c": 3.073}, "sites": [["Ni", "2a", 0, 0, 0], ["F", "4f", 0.303, 0.303, 0]], "relaxed_in": "r²SCAN+U (U = 2.4 eV on Ni)", "starting_structure": "a measured one from the Crystallography Open Database"}, "ground_state": {"method": "r²SCAN+U", "program": "dft", "energy_above_hull_meV_per_atom": 0, "magnetic_order": "antiferromagnetic"}, "notes_on_the_results": {"notes": ["No barrier is given for interstitial Ni, since DFT didn't settle the saddle in 10 steps from the learned potential's structure. The search ran in the learned potential PET-OMat, in a supercell of 48 atoms that repeats every 9.0 Å, with the crystal's lattice held. The interstitial is made by adding Ni²⁺, against a uniform background charge. As the potential relaxes it in this supercell, without DFT, the interstitial can rest in several forms. Form A is at (0.00, 0.50, 0.00), with 6 F at 1.98 to 2.26 Å and 6 Ni at 2.50 to 2.86 Å. Form B, which is 0.28 eV higher, is a pair of Ni atoms 2.27 Å apart that share one Ni site. In r²SCAN+U, form A is the lowest, and form B is 1.15 eV higher. Energies are counted from the interstitial's lowest form, and the potential's values, in the same supercell, are in brackets. Those values, all of the potential's other figures below and the lengths of the hops come from structures that the potential relaxed and DFT didn't. The interstitial's hops calculated in r²SCAN+U are one from form A to form A, of 1.54 Å along c, with its saddle at 1.03 eV (0.21); one from form A to form B, in which 2 atoms move together, by 1.32 and 1.12 Å, at 3.26 eV (0.50). DFT's steps broke off before they had settled the saddle at 3.26 eV, so that energy is only the last step's, and is no result. The potential's own energies, on structures that it relaxed and DFT didn't, give 0.21 eV in this supercell. Taken as they stand, DFT's give a path along c at 1.03 eV. That figure comes from a run that broke down, so it is no result. The potential's own figures are also in doubt, since the top of a hop that may decide the barrier changes from 0.21 to 0.83 eV between supercells of 48 and 288 atoms. Within one search, any second potential only recalculates the energies, with no atom moved, and its figures aren't given here."]}, "run_times": {"this_calculation": ["The learned potential PET-OMat, relaxations and nudged elastic bands for an interstitial's hops, then single points of the smaller cell in MACE-MPA-0 (49 atoms, at least 3 paths, minima and saddles relaxed again with 289 atoms): 3.0 min on 16 vCPUs (AMD EPYC).", "The learned potential PET-OMat, finite-difference Hessian to precondition DFT's steps, 4 runs (49 atoms): 25 to 50 s each on 4 vCPUs (AMD EPYC), summing to 2.8 min.", "r²SCAN+U single point, 32 runs (49 atoms, 1 k-point, spin-polarised, charged cell): 18 to 88 s each on 4 vCPUs, summing to 23 min.", "Together these used 2.5 vCPU-hours."]}}